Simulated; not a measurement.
{"formula": "CrPdAs", "space_group": "Pnma", "property": "magnetocrystalline anisotropy and orbital moments", "method": {"name": "r²SCAN with spin–orbit coupling, in the projected form, by second variation, summed by tetrahedra, without the spins' canting", "program": "dft", "known_error": "On 20 ferromagnetic metals in our tests, given their measured structures and orders, it had the measured easy direction for 16 and the anisotropy constant within a factor of two for 10, but another order can reverse its sign. r²SCAN has no unique form for spins that can tilt. On 60 random magnets with small cells, in the DFT code but with smearing, older PAW data and coarser k-meshes, the spin–orbit part in its multicollinear form, which we trust less, differed from the projected form's by a median of 21%, and had the other sign for 6."}, "notes": ["The anisotropy field is 2K/M, the magnetic hardness is √(K/μ₀M²), and the bound on the energy product is for a coercivity as large as that field.", "The anisotropy is for 0 K, and includes the dipolar energy. We haven't tested the orbital moments against measurements.", "The remaining notes are on the crystal's structure and ground state.", "r²SCAN puts the magnetic metals Cr, Fe and Co too low in energy beside many of their compounds, so one that has been made can seem unstable, most of all where that element is among its competing phases.", "r²SCAN can give a metal moments that are too large, or that the real one lacks, and can choose the wrong order.", "r²SCAN's large moments on Cr made several metals' volumes over 5% too large in our tests."], "caution": "The crystal's structure or ground state is in some doubt; see the notes after the results.", "values": {"anisotropy_constant_MJ_per_m3": 0.24, "anisotropy_energy_meV_per_magnetic_atom": 0.07, "easy_axis": "a", "hard_axis": "c", "direction_is_clear_of_the_k_point_error": true, "anisotropy_field_T": 0.77, "magnetic_hardness_parameter": 0.7, "bound_on_the_energy_product_kJ_per_m3": 123, "spin_magnetisation_T": 0.79, "orbital_moments_μB": {"spins along a": {"Cr": -0.011, "Pd": 0.014, "As": 0.004}, "spins along b": {"Cr": -0.014, "Pd": 0.015, "As": 0.004}}}, "structure": {"cell": {"a": 6.452, "b": 3.781, "c": 7.638}, "sites": [["Cr", "4c", 0.0416, 0.25, 0.1727], ["Pd", "4c", 0.1422, 0.25, 0.5649], ["As", "4c", 0.2351, 0.25, 0.8734]], "relaxed_in": "r²SCAN", "starting_structure": "a calculated one from the Open Quantum Materials Database"}, "ground_state": {"method": "r²SCAN", "program": "dft", "energy_above_hull_meV_per_atom": 17, "magnetic_order": "ferromagnetic"}, "notes_on_the_results": {"notes": ["Spin–orbit coupling is added to the collinear state by second variation. In r²SCAN the spin moments within atomic spheres are Cr 3.32, Pd −0.13, As −0.20 μB.", "The easiest direction is a. Spins along b cost 0.070 meV per magnetic atom more, and along c, the hardest, 0.316. The barrier between the first two is K = 0.240 MJ/m³, to within about 0.028 from the k-points and how they are summed.", "In meV per magnetic atom, the energy along b less that along a is made of +0.055 from spin–orbit coupling in second variation with smearing, +0.017 from removing the smearing and −0.002 from the dipolar fields between the atoms (without a sample's shape). Half the change in each element's spin–orbit energy is Cr −0.013, Pd +0.048, As +0.014. That splits what two elements cause together equally between them, and would add up to the first part if second order were exact.", "Orbital moments are means over a site's atoms, projected on orthogonalised (Löwdin) atomic orbitals, in second variation, and positive where parallel to the atom's spin.", "The dipolar part is summed over the spin density of the run without spin–orbit coupling. It leaves out each atom's field on itself, taking an atom to be all the points that lie nearest to it. With touching spheres as the atoms, it would be −0.001 meV per magnetic atom, in place of −0.002.", "In its projected form, r²SCAN sees the spin density only along the direction that is being tested, so a tilt of the spins away from that direction has no exchange field. Symmetry lets the spins cant when they lie along some of these directions. The projected form leaves out the energy of that canting, which can exceed the whole anisotropy, and reverse its sign.", "The finest k-mesh has 2,000 points. The directions' energies are summed on it by tetrahedra, which have no smearing but converge more slowly with the k-mesh. The density, the spin and orbital moments and the elements' shares have a Gaussian smearing of 0.1 eV. The PAW data and the cutoff, of 528 eV, are the defaults of the DFT code.", "The remaining notes are on the crystal's structure and ground state.", "Another structure of this formula, one from the Materials Project in space group P-62m, lies 16 meV per atom below the crystal."]}, "run_times": {"this_property": ["r²SCAN single point (12 atoms, 250 k-points, spin-polarised): 54 s on 8 vCPUs (Intel Xeon).", "NumPy and SciPy, dipolar sum over the spin density: 4 s on 8 vCPUs (Intel Xeon).", "r²SCAN single point with force-theorem magnetic anisotropy, continued from the converged state (12 atoms, 250 k-points, 2,000-point k-mesh for the non-self-consistent bands, spin-polarised): 5.4 min on 8 vCPUs (Intel Xeon).", "Together these used 51 vCPU-minutes."]}}